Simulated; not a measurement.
{"formula": "ZnGa2O4", "space_group": "Fd-3m", "property": "relaxed structure and ground state", "method": {"name": "vdW-DF2", "program": "VASP 6.6.1", "in_general": "The crystal is relaxed with density functional theory in VASP, a plane-wave PAW code, using vdW-DF2, a nonlocal van der Waals functional, with spin. DFT starts from a learned potential's guess (PET-MAD or PET-OMat) where that lies near the starting structure, and from the starting structure too where the guess goes far. A few collinear magnetic orders are tried wherever a moment survives, and the relaxation keeps the starting symmetry unless such an order lowers it. All this is at 0 K, for perfectly ordered crystals, without zero-point energy, spin–orbit coupling or a Hubbard U. VASP gives the energies, forces and stresses, and our own optimiser moves the atoms and the cell, with the stress corrected for the finite cutoff."}, "values": {"volume_Å3_per_atom": 11.38, "density_g_per_cm3": 5.6, "formation_energy_eV_per_atom": -1.875, "band_gap_eV": 1.93, "least_direct_gap_eV": 2.11, "magnetic_order": "none"}, "structure": {"origin_choice": 2, "cell": {"a": 8.607}, "sites": [["Zn", "8a", 0.125, 0.125, 0.125], ["Ga", "16d", 0.5, 0.5, 0.5], ["O", "32e", 0.2618, 0.2618, 0.2618]], "relaxed_in": "vdW-DF2", "starting_structure": "a calculated one from the Materials Project", "before_relaxation": {"space_group": "Fd-3m", "origin_choice": 2, "cell": {"a": 8.342}, "sites": [["Zn", "8a", 0.125, 0.125, 0.125], ["Ga", "16d", 0.5, 0.5, 0.5], ["O", "32e", 0.2615, 0.2615, 0.2615]]}}, "notes_on_the_results": {"notes": ["Relaxed ZnGa₂O₄: space group Fd-3m, 14 atoms in the primitive cell, 11.38 Å³ per atom, 5.60 g/cm³", "Neighbours: Zn has 4 O at 2.04 Å [ZnO₄ tetrahedron]. Ga has 6 O at 2.06 Å [GaO₆ octahedron, angles 84 to 96°]. O has 1 Zn at 2.04 Å and 3 Ga at 2.06 Å. The shortest Ga–Ga distance is 3.04 Å, Zn–Ga 3.57 Å and Zn–Zn 3.73 Å.", "Formation energy: −1.875 eV per atom, from hcp Zn (space group P6_3/mmc), α-Ga (space group Cmce) and O₂ molecules.", "Magnetism: no moments survive from a start with parallel spins.", "Band gap (vdW-DF2): 1.93 eV, indirect, from a point near k = (0.56, 0.56, 0) to Γ. The least direct gap is 2.11 eV, at Γ. Here k is in the reciprocal axes of the conventional cell."]}, "run_times": {"this_calculation": ["VASP, vdW-DF2 single point, 2 runs (14 atoms): 23 s (3×3×3 k-mesh, spin-polarised, light settings) and 43 s (5×5×5 k-mesh) on 16 vCPUs.", "The learned potential PET-OMat, finite-difference Hessian to precondition DFT's relaxation (14 atoms): 8 s on 4 vCPUs (AMD EPYC).", "VASP, vdW-DF2 relaxation (14 atoms, 3×3×3 k-mesh, 3 steps): 65 s on 16 vCPUs (Intel Xeon).", "VASP, vdW-DF2 single point with band energies (14 atoms, 4×4×4 k-mesh, bands at 42 k-points): 78 s on 16 vCPUs (Intel Xeon).", "Together these used 56 vCPU-minutes."]}}